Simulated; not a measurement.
{"material": "amorphous Si₇₆Al₁₃B₁₁ oxynitride with 44% N", "family": "silicate glasses and oxynitrides", "design": {"base": "Si", "second": "Al", "second_percent": 13, "third": "B", "third_percent": 11, "fourth": null, "fourth_percent": 0, "nitrogen": 44}, "nominal_atomic_percent": {"Al": 5.12, "B": 4.33, "N": 26.68, "O": 33.96, "Si": 29.91}, "method": "One cell of this glass, which learned potentials quenched from the melt and DFT then relaxed. One cell's values scatter about the glass's. Springs kept the hot anions from pairing. So fast a quench leaves more disorder than a real glass has, and the composition may really crystallise or unmix. VASP then calculated the cells in r²SCAN+rVV10 at one k-point, without spin. A cell counts as relaxed if no force is over 0.15 eV/Å. A learned potential proposes how the ions follow a strain or a field, and directions in which it slides are pinned. That can leave one cell's modulus a fifth too high. The moduli are Voigt's averages, an upper bound. Neighbours are counted within 1.32 times the cation's usual distance to its three nearest anions, and their means are over the cations. The mean bond length averages each kind of bond's median. The formation energy is from the elements' crystals and molecules, whose runs had their own cutoff and k-meshes, with no correction. The electrons' responses are plain r²SCAN's. The spectrum is of independent electrons on a finer mesh, with the empty bands raised by HSE06's shift. Tauc's line is fitted where α is 30,000 to 200,000 per cm, and no gap is given where it ends well below the cells' lowest transitions. The index is at 633 nm, from ε∞ in a finite field, with that spectrum's dispersion.", "check_against_measurements": {"summary": "Against measurements on dense films and bulk glasses of oxides and oxynitrides, this method's mean error, and its root-mean-square error in a change, were: density 1% low and 5% (45 cases); Young's modulus 18% low and 21% (29 cases); index 1% high and 3% (34 cases); dielectric constant κ 3% low and 37% (76 cases); Tauc gap 13% low and 23% (31 cases, and 1 with no value). Over amorphous materials of all sorts, they were 1% high and 2% for 50 bond lengths, and 1% high and 13% for 53 coordination numbers. No formation energy or thermal conductivity was compared.", "properties": {"density": {"bar": "met", "least_change_taken_as_resolved": "12%"}, "Young's modulus": {"bar": "missed, with an error in a change of 21% (23% among films), against a bar of 11% and 64% for predicting no change", "least_change_taken_as_resolved": "26%"}, "refractive index": {"bar": "missed, with an error in a change of 4.1% among films, against a bar of 3.5% and 19% for predicting no change", "least_change_taken_as_resolved": "7%"}, "dielectric constant κ": {"bar": "missed, with an error in a change of 37% (45% among films), against a bar of 15% and 90% for predicting no change", "least_change_taken_as_resolved": "57%"}, "Tauc gap": {"bar": "missed, with an error in a change of 23%, against a bar of 9% and 39% for predicting no change", "least_change_taken_as_resolved": "26%"}, "mean bond length": {"bar": "missed, with an error in a change of 2.7% among films, against a bar of 2% and 22% for predicting no change", "least_change_taken_as_resolved": "4%"}, "mean coordination number": {"bar": "missed, with an error in a change of 13% (15% among films), against a bar of 10% and 69% for predicting no change", "least_change_taken_as_resolved": "17%"}}}, "caution": "Some of these results are doubtful; see the notes after them.", "atoms_in_the_cell": {"Al": 6, "B": 4, "N": 26, "O": 34, "Si": 29}, "density_g_per_cm3": 2.747, "youngs_modulus_gpa": 155.446, "mean_coordination": 3.974, "mean_bond_length_angstrom": 1.69, "formation_energy_ev_per_atom": -2.073, "static_dielectric_constant": 7.054, "refractive_index": 1.748, "tauc_gap_ev": 5.368, "bulk_modulus_gpa": 113.625, "shear_modulus_gpa": 61.104, "electronic_dielectric_constant": 2.997, "hse06_gap_between_levels_at_gamma_ev": 5.066, "failures": [], "structure_from_the_learned_potential": {"cubic_cell_side_angstrom": 10.537, "positions_angstrom": {"Al": [[3.916, 0.887, 2.433], [4.65, 3.055, 3.691], [7.262, 8.472, 6.262], [5.35, 0.313, 7.232], [8.82, 4.208, 7.639], [10.109, 9.532, 7.912]], "B": [[8.543, 6.309, 9.378], [1.084, 3.415, 7.182], [0.245, 9.806, 4.365], [9.7, 7.105, 7.145]], "N": [[2.175, 5.052, 1.872], [5.678, 3.638, 9.967], [0.444, 6.979, 6.593], [0.554, 8.359, 4.062], [6.1, 3.211, 4.886], [2.944, 9.366, 10.186], [7.152, 10.083, 3.052], [1.705, 4.7, 7.301], [5.515, 2.083, 7.515], [0.866, 8.253, 1.243], [1.451, 2.33, 6.298], [8.118, 2.846, 8.696], [0.556, 3.259, 3.684], [1.905, 5.656, 4.672], [10.335, 5.987, 2.873], [9.166, 7.096, 10.419], [9.376, 5.959, 8.132], [9.855, 0.702, 7.352], [3.556, 8.262, 7.705], [1.201, 7.414, 9.108], [6.48, 10.106, 5.932], [4.945, 10.383, 1.185], [1.506, 9.759, 7.383], [1.067, 0.372, 4.866], [2.839, 8.295, 5.103], [7.171, 6.076, 9.844]], "O": [[7.643, 6.135, 1.986], [3.126, 3.859, 10.244], [6.158, 7.454, 7.101], [5.076, 1.024, 3.794], [5.096, 8.999, 3.548], [3.842, 0.094, 6.303], [10.468, 3.246, 7.998], [8.438, 2.299, 3.917], [6.27, 4.374, 7.434], [9.087, 3.877, 1.956], [9.876, 1.356, 1.997], [0.959, 2.986, 0.806], [1.531, 0.501, 1.046], [0.85, 5.068, 9.795], [4.644, 6.145, 8.931], [10.087, 1.396, 9.902], [2.942, 2.065, 3.687], [4.0, 6.081, 6.4], [6.634, 8.287, 0.983], [4.416, 2.516, 1.744], [9.476, 10.117, 4.241], [8.648, 3.61, 6.093], [9.044, 8.326, 2.347], [2.834, 9.687, 2.59], [3.804, 3.67, 5.851], [8.938, 8.304, 7.198], [8.053, 4.938, 4.108], [3.553, 7.185, 2.634], [5.346, 10.109, 8.856], [4.414, 4.744, 3.329], [7.908, 7.996, 4.714], [10.173, 9.403, 9.628], [4.84, 5.721, 0.901], [3.895, 1.432, 9.971]], "Si": [[1.539, 2.058, 4.543], [4.395, 10.412, 10.107], [6.032, 9.415, 1.961], [0.327, 1.534, 0.736], [3.522, 8.469, 3.565], [1.737, 4.319, 0.377], [3.001, 9.3, 6.465], [0.054, 7.99, 10.275], [7.637, 7.05, 0.686], [5.386, 3.363, 6.387], [3.797, 5.626, 2.165], [9.629, 2.666, 2.909], [2.026, 9.493, 1.105], [0.846, 0.73, 6.57], [4.318, 2.838, 0.113], [4.702, 6.989, 7.553], [10.521, 7.67, 2.614], [8.377, 9.079, 3.634], [7.746, 3.494, 4.793], [2.321, 8.656, 8.759], [6.043, 10.388, 4.357], [1.137, 4.908, 3.284], [5.58, 5.374, 10.008], [2.869, 5.016, 6.02], [6.45, 3.06, 8.536], [1.356, 7.274, 5.16], [8.763, 5.273, 2.727], [9.51, 1.913, 8.496], [0.827, 5.884, 8.318]]}}, "structure_relaxed_by_dft": {"cubic_cell_side_angstrom": 10.523, "positions_angstrom": {"Al": [[3.883, 0.899, 2.431], [4.65, 3.033, 3.707], [7.259, 8.471, 6.246], [5.349, 0.311, 7.22], [8.789, 4.196, 7.633], [10.097, 9.523, 7.911]], "B": [[8.515, 6.304, 9.356], [1.092, 3.405, 7.183], [0.246, 9.793, 4.35], [9.676, 7.083, 7.122]], "N": [[2.17, 5.052, 1.864], [5.664, 3.637, 9.959], [0.447, 6.959, 6.599], [0.539, 8.339, 4.06], [6.099, 3.204, 4.895], [2.939, 9.356, 10.174], [7.143, 10.077, 3.042], [1.717, 4.686, 7.3], [5.51, 2.081, 7.517], [0.876, 8.234, 1.249], [1.449, 2.322, 6.298], [8.112, 2.838, 8.707], [0.545, 3.252, 3.681], [1.9, 5.64, 4.667], [10.313, 5.97, 2.863], [9.155, 7.084, 10.396], [9.343, 5.948, 8.108], [9.835, 0.702, 7.342], [3.555, 8.259, 7.695], [1.208, 7.4, 9.092], [6.495, 10.117, 5.924], [4.931, 10.38, 1.181], [1.506, 9.749, 7.365], [1.068, 0.37, 4.858], [2.828, 8.283, 5.097], [7.15, 6.077, 9.839]], "O": [[7.625, 6.123, 1.985], [3.112, 3.864, 10.209], [6.151, 7.457, 7.086], [5.074, 1.045, 3.776], [5.086, 9.012, 3.562], [3.85, 0.091, 6.281], [10.455, 3.243, 7.998], [8.419, 2.276, 3.913], [6.295, 4.369, 7.434], [9.054, 3.857, 1.948], [9.864, 1.341, 1.994], [0.955, 2.989, 0.809], [1.551, 0.509, 1.062], [0.826, 5.069, 9.781], [4.626, 6.137, 8.917], [10.094, 1.382, 9.887], [2.933, 2.062, 3.682], [3.99, 6.088, 6.383], [6.624, 8.285, 0.976], [4.388, 2.514, 1.725], [9.465, 10.108, 4.223], [8.668, 3.59, 6.083], [9.026, 8.314, 2.325], [2.832, 9.676, 2.598], [3.809, 3.664, 5.856], [8.932, 8.299, 7.183], [8.044, 4.922, 4.111], [3.561, 7.178, 2.638], [5.347, 10.093, 8.846], [4.403, 4.72, 3.328], [7.9, 7.986, 4.701], [10.183, 9.388, 9.621], [4.829, 5.725, 0.903], [3.875, 1.433, 9.934]], "Si": [[1.531, 2.054, 4.543], [4.384, 10.403, 10.089], [6.03, 9.423, 1.946], [0.336, 1.532, 0.74], [3.524, 8.46, 3.571], [1.728, 4.323, 0.369], [2.996, 9.292, 6.451], [0.065, 7.968, 10.266], [7.637, 7.048, 0.69], [5.389, 3.358, 6.391], [3.793, 5.617, 2.168], [9.608, 2.65, 2.905], [2.028, 9.477, 1.109], [0.838, 0.726, 6.56], [4.299, 2.839, 0.099], [4.694, 6.987, 7.541], [10.502, 7.653, 2.609], [8.364, 9.071, 3.616], [7.743, 3.476, 4.796], [2.318, 8.647, 8.746], [6.04, 10.395, 4.352], [1.132, 4.897, 3.276], [5.567, 5.372, 9.998], [2.869, 5.008, 6.011], [6.446, 3.05, 8.544], [1.351, 7.257, 5.156], [8.744, 5.258, 2.724], [9.504, 1.911, 8.491], [0.828, 5.878, 8.293]]}}, "notes_on_the_results": {"known_limit": "Over the 6 cells of amorphous Si₇₆Al₁₃B₁₁ oxynitride with 44% N, 3 of the 26 B atoms have only two neighbours. The learned potential's fast quench often leaves such atoms, so boron's coordination here, and the properties that depend on it, needn't be a real glass's."}, "run_times": ["melt and quench on the learned potential PET-MAD-S 1.6 (with VASP's single points, to correct its pressure), 6 runs (99 to 104 atoms): 5,018 to 7,805 s each on 4 vCPUs (AMD EPYC).", "r²SCAN+rVV10 relaxation in VASP, 6 runs (99 to 104 atoms): 174 to 353 s each on 16 vCPUs (AMD EPYC, Intel Xeon).", "r²SCAN response to a field in VASP, 4 runs (99 to 104 atoms): 686 to 1,153 s each on 16 vCPUs (AMD EPYC, Intel Xeon).", "r²SCAN+rVV10 force constants in VASP, 4 runs (99 to 104 atoms): 486 to 835 s each on 16 vCPUs (AMD EPYC).", "r²SCAN+rVV10 elastic constants in VASP, 6 runs (99 to 104 atoms): 462 to 997 s each on 16 vCPUs (AMD EPYC, Intel Xeon).", "HSE06 levels in VASP, 4 runs (99 to 104 atoms): 95 to 146 s each on 16 vCPUs (AMD EPYC).", "r²SCAN optical spectrum in VASP, 4 runs (99 to 104 atoms): 381 to 665 s each on 16 vCPUs (AMD EPYC, Intel Xeon)."]}